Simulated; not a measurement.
{"formula": "RbPaSe2Cl", "space_group": "P2_1/m", "property": "Bader charges", "method": {"name": "r²SCAN+rVV10, with Bader's analysis of the density", "program": "our DFT code", "known_error": "In our tests on over 100 crystals, our DFT code's and VASP's mean charges of an element differed by 0.01 e in the median, and by about 0.3 e at most, in perchlorates, where our DFT code's match a calculation with all the electrons."}, "notes": ["A Bader charge is not an oxidation state: in a salt it's usually smaller, and in an alloy it also counts how the atoms share the space.", "Our own script averages the atoms' charges, and gives any maximum of the density on a bond between two like atoms of a non-metal or metalloid to those atoms.", "The values leave out spin–orbit coupling.", "The remaining notes are on the crystal's structure and ground state.", "Few compounds of Pa have been made, so a missing competing phase is likelier than usual.", "A partly filled 5f shell has several states in r²SCAN, and a calculation can end in one that is up to 0.1 eV per atom above the lowest, with another gap and another ranking of the magnetic orders.", "r²SCAN puts the filled 5f levels of protactinium too high and the empty ones too low, so the real gap may be much wider than r²SCAN's.", "With spin–orbit coupling a gap in r²SCAN+rVV10 is usually too narrow, so it needn't be nearer the real one than the gap without.", "r²SCAN+rVV10 can choose the wrong magnetic order, or give one to a crystal that really has none."], "caution": "The crystal's structure or ground state is in some doubt; see the notes after the results.", "values": {"mean_charges_e": {"Rb": 0.84, "Pa": 2.18, "Se": -1.15, "Cl": -0.72}, "mean_basin_volumes_Å3": {"Rb": 28.3, "Pa": 21.4, "Se": 39.0, "Cl": 36.7}}, "structure": {"cell": {"a": 9.093, "b": 4.239, "c": 9.092, "beta": 103.46}, "sites": [["Rb", "2e", 0.235, 0.25, 0.318], ["Pa", "2e", 0.3389, 0.25, 0.8245], ["Se", "2e", 0.6339, 0.25, 0.3709], ["Se", "2e", 0.664, 0.25, 0.9553], ["Cl", "2e", 0.0399, 0.25, 0.7488]], "relaxed_in": "r²SCAN+rVV10", "starting_structure": "a calculated one from the Alexandria database"}, "ground_state": {"method": "r²SCAN+rVV10", "program": "our DFT code", "energy_above_hull_meV_per_atom": 45, "magnetic_order": "antiferromagnetic", "kind_of_order_is_decided_in_this_method": false}, "notes_on_the_results": {"notes": ["The basins leave out 4% of the cell, where the density is under 0.001 electrons per bohr³.", "The remaining notes are on the crystal's structure and ground state.", "The ground state's moments on protactinium are the spins alone, without the orbital moments that spin–orbit coupling brings. The real moments on protactinium, and their order, may be quite different, or they may vanish.", "The magnetic order is undecided, since the lowest states are too close to rank with confidence."]}, "run_times": {"this_property": ["Our DFT code, r²SCAN+rVV10 single point with Bader charges (20 atoms, 64 k-points, spin-polarised): 5.6 min on 16 vCPUs (Intel Xeon)."]}}